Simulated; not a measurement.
{"formula": "Ca2Au3Ga4Bi", "space_group": "P-4m2", "property": "optical response and colour of a metal", "method": {"name": "r²SCAN", "program": "dft", "known_error": "In our tests on 21 metals, its reflectance near 633 nm missed the measured one by 4 percentage points in the median, but by 19 to 28 in copper, TiN and AuAl₂, and in an earlier test by 38 in VN."}, "notes": ["The spectrum is that of independent particles, without local fields or spin–orbit coupling. The free electrons' damping isn't calculated, but taken as 0.1 eV. The transitions between bands are smeared by 0.1 eV, and their lifetimes, which would smooth peaks and dips, are left out.", "A reflectance is a flat surface's at normal incidence, and the colour is that of its mirror reflection in daylight. They and ε are means over polarisations. The film is free-standing and has that mean ε, and the sunlight is AM1.5G. The sphere is far smaller than the wavelength, and a value for a range is a mean over photon energy.", "r²SCAN puts the filled d bands of Au too high, so any transitions from them begin too low, in a true metal by some tenths of an eV.", "The lowest plasmon is taken as the first energy at which ε₁ rises through zero with an ε₂ under 2, or under 5 if that zero is sharp. The strongest peak of energy loss can lie far higher. Over 8 eV ε₁ often grazes zero, so the plasmon can be many eV wide, and another zero could have counted. Its energy hasn't been tested against measurement."], "values": {"unscreened_plasma_energy_of_free_electrons_eV": 4.56, "least_unscreened_plasma_energy_over_polarisations_eV": 3.37, "polarisation_of_plasmon_and_onset": "across c", "lowest_plasmon_eV": 12.43, "interband_onset_eV": null, "reflectance_percent": {"450 nm": 56, "550 nm": 58, "633 nm": 62, "650 nm": 62}, "permittivity_at_633_nm": {"ε1": -7.8, "ε2": 19}, "interband_ε2": {"0.5 eV": 75, "0.75 eV": 68, "1 eV": 41, "1.25 eV": 30, "1.5 eV": 23, "2 eV": 17, "3 eV": 14, "5 eV": 5.2}, "plasmonic_quality_−ε1/ε2_at_633_nm": 0.42, "colour_CIELAB": {"L*": 81, "a*": 1, "b*": 2, "C*": 2}, "sunlight_absorbed_by_an_opaque_piece_percent": 35, "daylight_through_a_10_nm_film_percent": 25, "width_of_hyperbolic_range_eV": 0.0, "absorption_of_a_small_sphere_in_water_um2_per_um3": {"400 to 700 nm": 16, "700 to 1350 nm": 4.8}, "mean_interband_ε2_from_800_to_2500_nm": 45}, "structure": {"cell": {"a": 4.404, "c": 11.221}, "sites": [["Ca", "2g", 0, 0.5, 0.269], ["Au", "1a", 0, 0, 0], ["Au", "2g", 0, 0.5, 0.6242], ["Ga", "1c", 0.5, 0.5, 0.5], ["Ga", "1d", 0, 0, 0.5], ["Ga", "2g", 0, 0.5, 0.8447], ["Bi", "1b", 0.5, 0.5, 0]], "relaxed_in": "r²SCAN", "starting_structure": "a calculated one from the Alexandria database"}, "ground_state": {"method": "r²SCAN", "program": "dft", "energy_above_hull_meV_per_atom": 82, "magnetic_order": "none"}, "notes_on_the_results": {"notes": ["The free electrons' plasma energy is 4.56 eV (5.1 across c and 3.4 along c). The plasmon is given for light polarised across c, where the crystal conducts best. With the transitions between bands, the lowest plasmon lies at 12.43 eV, where that polarisation's ε₁ rises through zero and ε₂, with the free electrons' part, is 0.86.", "For light polarised across c, the ε₂ of the transitions between bands is already over 1 at 0.3 eV, the lowest energy that is looked at, so no onset is given. A clear window, in which it stays under 1 just above the plasmon, is looked for only where the plasmon lies under 5 eV.", "At 633 nm, by axis, ε is −10 + 20i across c and −2.9 + 16i along c. Depending on the polarisation, it reflects 65% across c and 54% along c, a contrast of 11 points.", "The absorption of a small sphere of it in water has no strong, clear peak between 0.5 and 5 eV, but rises to 98 μm² per μm³ by 5 eV. The sphere's plasmon needs ε₁ near −3.5 and a small ε₂.", "From 2.07 eV to 2.22 eV, ε₁ is negative for one polarisation and positive for another. But to count as hyperbolic it has to be larger in size than ε₂ in both, and no such range is 0.05 eV wide. Within that stretch it comes nearest at 2.16 eV, where ε is −7.5 + 16i across c and 1.0 + 18i along c."]}, "run_times": {"this_property": ["r²SCAN single point with independent-particle optics (10 atoms, 294 k-points, 147-point k-mesh for the optics, 146 bands, k·p interpolation between the k-points): 82 s on 4 vCPUs (AMD EPYC)."]}}